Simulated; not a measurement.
{"formula": "C11H13NO", "space_group": "P2_1", "property": "electric field gradients and quadrupole couplings", "method": {"name": "r²SCAN+rVV10", "program": "dft", "known_error": "In our tests on 74 crystals, 83 quadrupole couplings of various elements lay typically 10% from the measured ones, and within 25% four times in five, though small ones can be far off."}, "notes": ["The gradients are for atoms at rest. Vzz is the tensor's principal value of largest size. A coupling is the size of eQVzz/h, for the isotope's tabulated quadrupole moment Q (Stone, IAEA, INDC(NDS)-0833, 2021). A site's number counts its element's sites in the structure's order.", "Our tests had no ²H, and no ¹⁴N in a molecule. Where water or a CH₃, NH₃ or NH₄ group turns, a measured coupling is an average, and can be far smaller.", "The remaining notes are on the crystal's structure and ground state.", "In a crystal of molecules, the gap in r²SCAN+rVV10 was typically 35 to 45% narrower than by G₀W₀ in our tests."], "structure": {"cell": {"a": 7.382, "b": 5.068, "c": 12.224, "beta": 102.31}, "sites": [["C", "2a", 0.0026, 0, 0.2302], ["C", "2a", 0.006, 0.154, 0.1364], ["C", "2a", 0.1399, 0.8138, 0.2668], ["C", "2a", 0.1474, 0.1173, 0.0791], ["C", "2a", 0.278, 0.0791, 0.5719], ["C", "2a", 0.2858, 0.778, 0.2113], ["C", "2a", 0.2854, 0.9311, 0.1161], ["C", "2a", 0.4224, 0.0385, 0.8188], ["C", "2a", 0.4098, 0.3746, 0.3317], ["C", "2a", 0.4415, 0.5916, 0.2547], ["C", "2a", 0.4809, 0.1076, 0.6171], ["H", "2a", 0.0994, 0.8019, 0.8916], ["H", "2a", 0.0467, 0.3019, 0.5057], ["H", "2a", 0.106, 0.5273, 0.7234], ["H", "2a", 0.1341, 0.6992, 0.3409], ["H", "2a", 0.1502, 0.2356, 0.0054], ["H", "2a", 0.2476, 0.4814, 0.5537], ["H", "2a", 0.272, 0.3443, 0.3461], ["H", "2a", 0.3175, 0.8978, 0.7785], ["H", "2a", 0.3505, 0.2172, 0.8363], ["H", "2a", 0.3953, 0.9076, 0.0707], ["H", "2a", 0.4513, 0.754, 0.4252], ["H", "2a", 0.4946, 0.9538, 0.8985], ["H", "2a", 0.4889, 0.1959, 0.3283], ["O", "2a", 0.2005, 0.8591, 0.5634], ["N", "2a", 0.1854, 0.3021, 0.5413]], "relaxed_in": "r²SCAN+rVV10", "starting_structure": "a measured one from the Crystallography Open Database"}, "values": {"sites": {"C1": {"Vzz_1e21_V_per_m2": 3.03, "asymmetry": 0.13}, "C2": {"Vzz_1e21_V_per_m2": 2.91, "asymmetry": 0.12}, "C3": {"Vzz_1e21_V_per_m2": 2.58, "asymmetry": 0.18}, "C4": {"Vzz_1e21_V_per_m2": 3.03, "asymmetry": 0.14}, "C5": {"Vzz_1e21_V_per_m2": 3.77, "asymmetry": 0.38}, "C6": {"Vzz_1e21_V_per_m2": 2.68, "asymmetry": 0.45}, "C7": {"Vzz_1e21_V_per_m2": 2.54, "asymmetry": 0.21}, "C8": {"Vzz_1e21_V_per_m2": 0.75, "asymmetry": 0.39}, "C9": {"Vzz_1e21_V_per_m2": 1.82, "asymmetry": 0.29}, "C10": {"Vzz_1e21_V_per_m2": 1.97, "asymmetry": 0.34}, "C11": {"Vzz_1e21_V_per_m2": 2.02, "asymmetry": 0.67}, "H1": {"Vzz_1e21_V_per_m2": 2.92, "asymmetry": 0.06, "isotope": "2H", "quadrupole_coupling_size_MHz": 0.202, "highest_NQR_line_MHz": 0.155}, "H2": {"Vzz_1e21_V_per_m2": 2.98, "asymmetry": 0.18, "isotope": "2H", "quadrupole_coupling_size_MHz": 0.206, "highest_NQR_line_MHz": 0.164}, "H3": {"Vzz_1e21_V_per_m2": 2.87, "asymmetry": 0.06, "isotope": "2H", "quadrupole_coupling_size_MHz": 0.198, "highest_NQR_line_MHz": 0.152}, "H4": {"Vzz_1e21_V_per_m2": 2.88, "asymmetry": 0.08, "isotope": "2H", "quadrupole_coupling_size_MHz": 0.199, "highest_NQR_line_MHz": 0.153}, "H5": {"Vzz_1e21_V_per_m2": 2.85, "asymmetry": 0.06, "isotope": "2H", "quadrupole_coupling_size_MHz": 0.197, "highest_NQR_line_MHz": 0.151}, "H6": {"Vzz_1e21_V_per_m2": 3.33, "asymmetry": 0.16, "isotope": "2H", "quadrupole_coupling_size_MHz": 0.23, "highest_NQR_line_MHz": 0.182}, "H7": {"Vzz_1e21_V_per_m2": 2.92, "asymmetry": 0.07, "isotope": "2H", "quadrupole_coupling_size_MHz": 0.202, "highest_NQR_line_MHz": 0.155}, "H8": {"Vzz_1e21_V_per_m2": 2.79, "asymmetry": 0.04, "isotope": "2H", "quadrupole_coupling_size_MHz": 0.193, "highest_NQR_line_MHz": 0.147}, "H9": {"Vzz_1e21_V_per_m2": 2.77, "asymmetry": 0.02, "isotope": "2H", "quadrupole_coupling_size_MHz": 0.192, "highest_NQR_line_MHz": 0.145}, "H10": {"Vzz_1e21_V_per_m2": 2.92, "asymmetry": 0.07, "isotope": "2H", "quadrupole_coupling_size_MHz": 0.202, "highest_NQR_line_MHz": 0.155}, "H11": {"Vzz_1e21_V_per_m2": 2.82, "asymmetry": 0.1, "isotope": "2H", "quadrupole_coupling_size_MHz": 0.195, "highest_NQR_line_MHz": 0.151}, "H12": {"Vzz_1e21_V_per_m2": 2.8, "asymmetry": 0.02, "isotope": "2H", "quadrupole_coupling_size_MHz": 0.194, "highest_NQR_line_MHz": 0.146}, "H13": {"Vzz_1e21_V_per_m2": 2.92, "asymmetry": 0.06, "isotope": "2H", "quadrupole_coupling_size_MHz": 0.202, "highest_NQR_line_MHz": 0.155}, "O": {"Vzz_1e21_V_per_m2": -13.4, "asymmetry": 0.53, "isotope": "17O", "quadrupole_coupling_size_MHz": 8.31, "highest_NQR_line_MHz": 2.37}, "N": {"Vzz_1e21_V_per_m2": -6.14, "asymmetry": 0.3, "Vzz_axis": "at 90° to the line to its nearest atom, an H", "isotope": "14N", "quadrupole_coupling_size_MHz": 3.03, "highest_NQR_line_MHz": 2.51}}}, "ground_state": {"method": "r²SCAN+rVV10", "program": "dft", "energy_above_hull_meV_per_atom": 142, "magnetic_order": "none"}, "notes_on_the_results": {"notes": ["By Löwdin's projections, N's p orbital along the axis of Vzz holds 1.62 electrons, and the two across it 1.30 each on average. These counts move charge from anions to cations, so they compare only between sites with like neighbours, and to about 0.03 electron. In our tests such counts followed large changes of a gradient, but not always those of about 10%."]}, "run_times": {"this_property": ["r²SCAN+rVV10 single point with electric field gradients (52 atoms, 100 k-points): 11 s on 16 vCPUs (AMD EPYC).", "r²SCAN+rVV10 single point (52 atoms, 100 k-points): 42 s on 16 vCPUs (Intel Xeon).", "Together these used 14 vCPU-minutes."]}}